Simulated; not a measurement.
{"formula": "Mg2CoN2", "space_group": "C2/m", "property": "orbital make-up of the electronic states", "method": {"name": "r²SCAN, with Löwdin's projections of the states", "program": "our DFT code", "known_error": "In our tests on 61 crystals, our DFT code and VASP agreed within 0.05 eV on a centre and 1 point on a share nine times in ten, but another choice of orbitals often changes a share by 10 to 60% of itself, and typically moves a centre by 0.1 eV, or by 0.3 for an early metal's d and 0.7 for a metal's p."}, "notes": ["Our DFT code projects the states on free atoms' orbitals, made orthogonal by Löwdin's method, and our own script averages over energy, so counts and shares are approximate.", "A shell's centre is the mean energy of the middle 80% of its filled states, over all its element's atoms, and its marks are the means around their 10% and 90% points. Its count includes its share of the bonds, so a formally empty shell has one too.", "What a shell has below the lowest energy that is counted, as in the 2s bands of N, O and F, is left out, so its count can be short.", "Energies are from the valence-band top, and states are counted down to −12 eV. A shell may have gaps between its marks, so its centre is a mean and needn't be a level. Weight in a distant band can pull a mark far out, and the centre too.", "The shares of the highest filled and the lowest empty state are means over any states that are degenerate with them. Those within 0.3 eV can differ, since a flatter band nearby can outweigh that state.", "The rest of the states lies in shells that aren't named, such as most elements' outer s, or in no orbital, as between the atoms. Most metals' empty p shells aren't projected on, so their neighbours' counts and shares take in part of that weight.", "The remaining notes are on the crystal's structure and ground state.", "r²SCAN can choose the wrong magnetic order, or give one to a crystal that really has none.", "r²SCAN puts the magnetic metals Cr, Fe and Co too low in energy beside many of their compounds, so this crystal's energy above the hull may be too high."], "caution": "The crystal's structure or ground state is in some doubt; see the notes after the results.", "structure": {"cell": {"a": 10.146, "b": 4.225, "c": 6.32, "beta": 119.68}, "sites": [["Mg", "4i", 0.0335, 0, 0.2444], ["Mg", "4i", 0.3275, 0, 0.9247], ["Co", "4i", 0.3648, 0, 0.3866], ["N", "4i", 0.1821, 0, 0.1037], ["N", "4i", 0.4735, 0, 0.7142]], "relaxed_in": "r²SCAN", "starting_structure": "a calculated one from the Materials Project"}, "values": {"filled_shells": {"Co 3d": {"electrons_per_atom": 7.4, "centre_eV": -2.48, "lower_mark_eV": -5.2, "upper_mark_eV": -0.3}, "N 2p": {"electrons_per_atom": 4.8, "centre_eV": -3.37, "lower_mark_eV": -5.6, "upper_mark_eV": -0.9}}, "shares_within_0.3_eV_of_the_valence_band_top_percent": {"Co 3d": 67, "N 2p": 29, "the rest": 4}, "shares_within_0.3_eV_of_the_conduction_band_bottom_percent": {"Co 3d": 60, "N 2p": 27, "the rest": 13}, "shares_of_the_highest_filled_state_percent": {"Co 3d": 56, "N 2p": 39, "the rest": 5}, "shares_of_the_lowest_empty_state_percent": {"Co 3d": 63, "N 2p": 22, "the rest": 14}}, "ground_state": {"method": "r²SCAN", "program": "our DFT code", "energy_above_hull_meV_per_atom": 59, "magnetic_order": "antiferromagnetic"}, "notes_on_the_results": {"notes": ["The remaining notes are on the crystal's structure and ground state.", "Another structure of this formula, one built by analogy with a form of Ca₂CoN₂, in space group Cmme, lies 25 meV per atom below the crystal.", "Without a U, the gap in r²SCAN of a compound with moments on an open d shell can be several times too narrow."]}, "run_times": {"this_property": ["Our DFT code, r²SCAN single point with density of states (20 atoms, 7×7×7 k-mesh, 14×14×14 k-mesh for the density of states, spin-polarised): 3.5 min on 16 vCPUs (AMD EPYC)."]}}